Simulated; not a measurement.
{"title": "GeH₂(g) + Cl* → GeH₂Cl*, at a surface Sn atom next to Ge on Cl-covered Ge(001)-2×1", "sort": "insertion in a surface bond", "process": "epitaxy on Ge from the vapour, or its doping, pretreatment or contamination", "equation": "GeH₂(g) + Cl* → GeH₂Cl*", "surface": "Cl-covered Ge(001)-2×1: rows of dimers, eight to a cell. Each dangling bond bears Cl. The site is the two atoms of one dimer (Sn and Ge), which each bear Cl. The step takes place at the first of those two atoms. In the equation, * marks a group on the surface.", "molecules": ["germylene"], "series": [{"series": "insertion in a surface bond, as the reaction changes (crystal: Ge; face: (001)-2×1; cover of the other sites: Cl; at a surface Sn atom next to Ge)", "what_changes": "the reaction", "here": "GeH₂(g) + Cl* → GeH₂Cl*"}, {"series": "insertion in a surface bond, as the site's atoms change (reaction: GeH₂(g) + Cl* → GeH₂Cl*; crystal: Ge; face: (001)-2×1; cover of the other sites: Cl)", "what_changes": "the site's atoms", "here": "at a surface Sn atom next to Ge"}], "method": {"slab": "The slab has 7 atomic layers, and was built at the bulk's r²SCAN+rVV10 lattice constants. Its lowest two layers are held, as is the underside's ending of H. The top's reconstruction and cover were chosen, and weren't tested against others. For this record DFT relaxed all but the 64 held atoms of the slab's 160 (SnGe₁₁₁H₃₂Cl₁₆), in a periodic cell of 16.00 by 16.00 Å at 90° (2.56 nm²) that is 27.5 Å high.", "dft": "Plane-wave PAW DFT in our DFT code, with a cutoff of 510 eV (around which the plane waves fade out), the single k-point (0.25, 0.25), Gaussian smearing of 0.02 eV and a dipole correction. Each gas is one molecule in a box, at the same cutoff. Structures were converged on r²SCAN+rVV10's own forces, to 0.03 eV/Å unless a doubt says otherwise, by our optimiser, in which a learned potential only chooses the next point. Each energy is then a single point with a search for lower electronic states, magnetic ones included. The values in HSE06-D3(BJ), rev-vdW-DF2, RPBE and ωB97M-V are such single points on r²SCAN+rVV10's structures, and not those methods' own minima or saddles. RPBE has no dispersion term, so can put a state that dispersion binds, as it does a large adsorbed molecule, far too high.", "search": "Paths were searched with the potential PET-MAD (PET-MAD-S 1.6, learned from r²SCAN without spin), with D3(BJ) added. From 1 choice of reacting atoms it relaxed 141 poses with the bonds half made, tried to climb from 22 of them to saddles, and drove the bonds from 10 other starts, and found 13 paths, repeats included. One of the lowest paths was then tried in DFT. A lower path, or another reaction altogether, may exist. Any barrier between the gas and the path's start wasn't searched for in DFT.", "clusters": "A value “on a cluster” is the slab's in ωB97M-V, plus the named method's less ωB97M-V's on H10Cl2Ge4Sn, which is cut from each structure around the reacting atoms, with H on its 8 cut bonds. A gas is its own cluster. Those runs are our DFT code's, all-electron and scalar-relativistic, with the functionals in x2c-TZVPPall with added diffuse functions, and with no counterpoise correction. CCSD(T) is on restricted Hartree–Fock orbitals, with a frozen core and frozen natural orbitals, in x2c-TZVPPall, and MP2 adds the step to x2c-QZVPPall with diffuse functions, without extrapolating. Whatever the cluster leaves out, such as most of a molecule's binding by dispersion, stays the hybrid's. As a test of the cut, the change from r²SCAN+rVV10 to ωB97M-V in the reaction energy differs by 0.05 eV between cluster and slab, or 2% of that value.", "zero_point_terms": "They are harmonic, from the vibrations of 8 atoms at and around the reacting bonds, with all the others held. Each is for r²SCAN+rVV10's own states, and needn't suit a method whose value is between others. "}, "known_errors": ["This sort of step hasn't been checked against measurements. Where 17 of our saddles' energies from the gas were set against experiments, mostly for small molecules on silicon and metals, r²SCAN+rVV10 was off by 0.38 eV on average (70% of their mean size), and too low in 16. On the same structures the error was 0.30 eV (55%) in rev-vdW-DF2, 0.28 eV (51%) in RPBE.", "In 94 random steps of this kind, a second search with two to four times the tries found a path more than 0.1 eV lower, or one with no barrier, in 6, where barriers averaged 1.0 eV. Six slower ones hadn't ended, and neither search can find a mechanism that wasn't among its routes.", "On our structures, mostly of non-metals, VASP's single points repeated 133 of r²SCAN+rVV10's barriers to 0.008 eV on average (1% of their mean size), and 159 reaction energies to 0.012 eV (1%). A finer k-mesh moved such values by under 0.01 eV on average (under 1%), and by 0.17 eV at most.", "Energies are electronic ones, extrapolated to no smearing, with no zero-point, thermal or entropy terms and no spin–orbit coupling. They hold for this slab and coverage, and the slab's size wasn't varied for this case."], "reacting_bonds": {"site_and_mechanism": "the Ge atom enters the Sn–Cl bond", "bonds_to_form": ["Ge161–Sn11", "Ge161–Cl159"], "bonds_to_break": ["Sn11–Cl159"]}, "outcome": "No barrier was found along this path. DFT followed it downhill to the reacted state. It starts 0.14 eV below the reactants apart, with the gas's nearest atom 3.9 Å from one of the surface's. The gas can also stay whole, as the adsorbed complex, and the barrier from that is unknown.", "values": [{"quantity": "barrier from the path's start to its end", "definition": "No saddle was found, in r²SCAN+rVV10. The other methods didn't test that.", "eV": {"r²SCAN+rVV10": 0.0}}, {"quantity": "adsorption energy", "definition": "The energy of the adsorbed complex less that of the reactants apart. It's negative where the gas binds, before it reacts. Only places near the reacting sites were searched.", "eV": {"r²SCAN+rVV10": -1.49, "CCSD(T) on a cluster": -1.23, "HSE06-D3(BJ)": -1.46, "rev-vdW-DF2": -1.33, "RPBE": -0.6, "ωB97M-V": -1.24}, "agreement": "The slab's 4 methods with dispersion agree on the sign, and span 0.25 eV, or 17% of r²SCAN+rVV10's value. RPBE, without dispersion, has the same sign as r²SCAN+rVV10.", "zero_point_term_to_add_eV": {"r²SCAN+rVV10": 0.13}}, {"quantity": "reaction energy", "definition": "The energy of the path's end less that of the reactants apart. It's negative where the step releases energy. The product is the minimum in which this path ends, and may not be the lowest.", "eV": {"r²SCAN+rVV10": -2.36, "CCSD(T) on a cluster": -2.22, "HSE06-D3(BJ)": -2.38, "rev-vdW-DF2": -2.09, "RPBE": -1.7, "ωB97M-V": -2.16}, "agreement": "The slab's 4 methods with dispersion agree on the sign, and span 0.29 eV, or 12% of r²SCAN+rVV10's value. RPBE, without dispersion, has the same sign as r²SCAN+rVV10.", "zero_point_term_to_add_eV": {"r²SCAN+rVV10": 0.15}}], "states": {"about": "All of these are r²SCAN+rVV10's, unless a key names another method. An atom's number is its place in the cell, and a bonded neighbour is any atom within about 1.3 times the sum of the covalent radii, which at a saddle can be a mere contact. Energies count from the surface before the step, with any arriving gas far away. Stiff vibrations are the harmonic ones above 1300 cm⁻¹, of the atoms around the reacting bonds alone. Bader's charges are left out where their basins were doubtful, and on a slab with covalent bonds between like atoms, where their signs can mislead. Löwdin's are on another scale, and are too positive by the electrons that their orbitals miss, as their mean shows. A slab's gap and edges are those of the whole thin slab at its k-points, surface states and underside included, so they aren't the material's own. Those points omit Γ, so they can overstate even the slab's gap, and serve only to compare states. Where a molecule has no bound empty level, its LUMO is a state of its box. The dipole is the whole cell's, and is positive where its positive end is on top.", "in_order": [{"state": "the surface before the step", "is": "a minimum", "lengths_Å": {"Sn11–Cl159": 2.33}, "bonded_neighbours_Å": {"Sn11": "Cl159 2.33, Ge23 2.62, Ge27 2.62, Ge12 2.69", "Cl159": "Sn11 2.33"}, "loewdin_charges_e": {"Sn11": 0.58, "Cl159": -0.26, "mean of all atoms": 0.03}, "gap_eV": {"r²SCAN+rVV10": 1.75, "HSE06-D3(BJ)": 2.15}, "band_edges_from_the_vacuum_eV": {"r²SCAN+rVV10": {"highest_filled": -6.61, "lowest_empty": -4.86}, "HSE06-D3(BJ)": {"highest_filled": -6.87, "lowest_empty": -4.72}}, "dipole_e_Å": -2.07}, {"state": "the arriving gas", "is": "a molecule of GeH₂", "stiff_vibrations_per_cm": [1905, 1916], "bonded_neighbours_Å": {"Ge161": "H162 1.59, H163 1.59"}, "loewdin_charges_e": {"Ge161": 0.25, "mean of all atoms": 0.04}, "homo_lumo_gap_eV": {"r²SCAN+rVV10": 2.47, "HSE06-D3(BJ)": 3.18}}, {"state": "the adsorbed complex", "is": "a minimum off the path, the lowest that was found with the gas whole, which may lie at another site", "energy_eV": -1.49, "lengths_Å": {"Ge161–Sn11": 2.66, "Ge161–Cl160": 2.31}, "stiff_vibrations_per_cm": [2115, 2152], "bonded_neighbours_Å": {"Sn11": "Cl159 2.44, Ge23 2.61, Ge27 2.61, Ge161 2.66, Ge12 2.81", "Cl160": "Ge161 2.31, Ge12 2.43", "Ge161": "H162 1.53, H163 1.53, Cl160 2.31, Sn11 2.66"}, "loewdin_charges_e": {"Sn11": 0.49, "Cl160": -0.09, "Ge161": 0.43, "mean of all atoms": 0.03}, "gap_eV": {"r²SCAN+rVV10": 1.65, "HSE06-D3(BJ)": 2.04}, "dipole_e_Å": -1.62, "other_bonds_since_the_reactants": "Cl160–Ge161 formed"}, {"state": "the path's start", "is": "no minimum, but the point from which DFT's free relaxation began, as the potential's search placed it", "energy_eV": -0.14, "lengths_Å": {"Ge161–Sn11": 5.55, "Ge161–Cl159": 3.89, "Sn11–Cl159": 2.34}}, {"state": "the path's end", "is": "a minimum", "energy_eV": -2.36, "lengths_Å": {"Ge161–Sn11": 2.64, "Ge161–Cl159": 2.14, "Sn11–Cl159": 4.0}, "stiff_vibrations_per_cm": [2134, 2165], "bonded_neighbours_Å": {"Sn11": "Ge27 2.63, Ge23 2.63, Ge161 2.64, Ge12 2.69", "Cl159": "Ge161 2.14", "Ge161": "H162 1.52, H163 1.52, Cl159 2.14, Sn11 2.64"}, "loewdin_charges_e": {"Sn11": 0.25, "Cl159": -0.23, "Ge161": 0.51, "mean of all atoms": 0.03}, "gap_eV": {"r²SCAN+rVV10": 1.76, "HSE06-D3(BJ)": 2.16}, "dipole_e_Å": -1.89}]}, "structures": {"about": "Positions in Å of the reacting groups and the atoms that hold them, with the vacuum along +z. The slab is periodic in its plane, so two bonded atoms may be printed a cell apart. The minima and saddles are r²SCAN+rVV10's.", "the path's start": "Sn11 8.74 7.99 15.57; Ge12 11.42 8.00 15.40; Ge23 8.06 5.93 14.09; Ge27 8.06 10.06 14.10; Cl159 8.04 7.97 17.80; Ge161 9.97 6.20 20.67; H162 10.66 7.60 20.98; H163 8.96 6.43 21.88", "the path's end": "Sn11 8.66 8.01 15.68; Ge12 11.34 8.00 15.35; Ge23 8.07 5.98 14.10; Ge27 8.08 10.02 14.09; Cl159 6.81 8.73 19.15; Ge161 8.72 8.25 18.30; H162 9.65 9.42 18.57; H163 9.18 6.93 18.91"}, "run_times": ["relaxations with the learned potential PET-MAD and D3(BJ) (160 atoms): 30 s on 8 vCPUs (AMD EPYC).", "search for the step's paths with the learned potential PET-MAD and D3(BJ) (163 atoms): 2,921 s on 16 vCPUs (AMD EPYC).", "r²SCAN+rVV10 relaxation in our DFT code, with the learned potential PET-MAD choosing the steps, 4 runs (160 to 163 atoms): 127 to 572 s each on 16 vCPUs (AMD EPYC, Intel Xeon).", "r²SCAN+rVV10 single point in our DFT code, with a search for lower electronic states, 6 runs (160 to 163 atoms): 322 to 884 s each on 16 vCPUs (AMD EPYC, Intel Xeon, Intel Xeon 6975P-C).", "r²SCAN+rVV10 relaxation of a molecule in our DFT code, with the learned potential PET-MAD choosing the steps (3 atoms): 18 s on 8 vCPUs (AMD EPYC).", "r²SCAN+rVV10 single point of a molecule in our DFT code, with a search for lower electronic states (3 atoms): 21 s on 8 vCPUs (AMD EPYC).", "r²SCAN+rVV10 search for saddles and their ends in our DFT code, with the learned potential PET-MAD choosing the steps (163 atoms): 1,299 s on 16 vCPUs (Intel Xeon).", "rev-vdW-DF2 single point of a molecule in our DFT code, with a search for lower electronic states (3 atoms): 18 s on 8 vCPUs (AMD EPYC).", "RPBE single point of a molecule in our DFT code, with a search for lower electronic states (3 atoms): 14 s on 8 vCPUs (AMD EPYC).", "HSE06-D3(BJ) single point of a molecule in our DFT code, with a search for lower electronic states (3 atoms): 18 s on 8 vCPUs (AMD EPYC).", "ωB97M-V single point of a molecule in our DFT code, with a search for lower electronic states (3 atoms): 42 s on 8 vCPUs (AMD EPYC).", "rev-vdW-DF2 single point in our DFT code, with a search for lower electronic states (160 atoms): 291 s on 16 vCPUs (Intel Xeon 6975P-C).", "RPBE single point in our DFT code, with a search for lower electronic states (160 atoms): 544 s on 16 vCPUs (Intel Xeon).", "HSE06-D3(BJ) single point in our DFT code, with a search for lower electronic states (160 atoms): 42 s on one H100.", "ωB97M-V single point in our DFT code, with a search for lower electronic states (160 atoms): 130 s on one H100.", "rev-vdW-DF2 single points on 2 structures in our DFT code, with a search for lower electronic states (163 atoms): 803 s on 16 vCPUs (AMD EPYC 9755).", "RPBE single points on 2 structures in our DFT code, with a search for lower electronic states (163 atoms): 480 s on 16 vCPUs (AMD EPYC).", "HSE06-D3(BJ) single points on 2 structures in our DFT code, with a search for lower electronic states (163 atoms): 89 s on one H100.", "ωB97M-V single points on 2 structures in our DFT code, with a search for lower electronic states (163 atoms): 258 s on one H100.", "r²SCAN+rVV10 force constants by finite differences in our DFT code, 3 runs (160 to 163 atoms): 1,646 to 2,073 s each on 16 vCPUs (AMD EPYC, Intel Xeon).", "r²SCAN+rVV10 force constants by finite differences in our DFT code (3 atoms): 59 s on 8 vCPUs (Intel Xeon).", "single points of a molecule or a capped cluster in HSE06-D3(BJ), ωB97M-V, r²SCAN+rVV10, in a triple-zeta basis, in our DFT code, 4 runs (3 to 17 atoms): 6 to 34 s each on 8 vCPUs (Intel Xeon).", "CCSD(T) of a molecule or a capped cluster in a triple-zeta basis, with MP2 in a quadruple-zeta one, in our DFT code (14 atoms): 87 s on 16 vCPUs (AMD EPYC).", "CCSD(T) of a molecule or a capped cluster in a triple-zeta basis, with MP2 in a quadruple-zeta one, in our DFT code (3 atoms): 8 s on 8 vCPUs (Intel Xeon).", "CCSD(T) of a molecule or a capped cluster in a triple-zeta basis, with MP2 in a quadruple-zeta one, in our DFT code, 2 runs (17 atoms): 82 to 195 s each on 32 vCPUs (AMD EPYC 9755, Intel Xeon)."]}